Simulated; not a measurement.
{"formula": "Ba2CaSi4B2O14", "space_group": "I-42m", "property": "infrared spectrum", "method": {"name": "r²SCAN, from the harmonic vibrations at Γ and the Born charges", "program": "dft", "known_error": "In our tests of r²SCAN on 200 measured infrared and Raman lines of 41 crystals, half of the frequencies were within 1.6% and nine in ten within 7%, soft ones worst, but no intensity was compared with a measurement."}, "notes": ["By symmetry, the optical modes are 18A1 + 15B1, seen in Raman spectra alone; 18B2 + 34E, seen in both Raman and infrared spectra; and 16A2, seen in neither.", "Only a few kinds of bond are examined in naming a mode's motion, so it may also stretch others.", "The lines are at their harmonic, transverse frequencies. Stability away from Γ wasn't calculated. Intensities are areas, averaged over directions and for a mole of the formula as it's written. A relative one has the largest as 100, and is null where symmetry forbids the line. Brackets give the direction of the field that is absorbed. Only the main shares of the kinetic energy are given.", "The remaining notes are on the crystal's structure and ground state.", "The gap in r²SCAN is typically 20 to 30% too narrow, by our tests."], "caution": "Some of these results are doubtful; see the notes after them.", "values": {"infrared_active_lines": 52, "strongest_line_cm-1": 921, "its_intensity_km_per_mol": 2726, "total_intensity_km_per_mol": 17706, "highest_polar_longitudinal_frequency_cm-1": 1176, "lines": [{"frequency_cm-1": 52, "symmetry": "A2", "relative_intensity": null, "raman_active": false, "kinetic_energy": "Ba 74%, O 24%"}, {"frequency_cm-1": 56, "symmetry": "E (⊥ c)", "relative_intensity": 0, "raman_active": true, "kinetic_energy": "Ba 48%, O 40%"}, {"frequency_cm-1": 73, "symmetry": "B1", "relative_intensity": null, "raman_active": true, "kinetic_energy": "O 81%"}, {"frequency_cm-1": 81, "symmetry": "A1", "relative_intensity": null, "raman_active": true, "kinetic_energy": "Ba 96%"}, {"frequency_cm-1": 86, "symmetry": "B2 (∥ c)", "relative_intensity": 0, "raman_active": true, "kinetic_energy": "Ba 93%"}, {"frequency_cm-1": 93, "symmetry": "B1", "relative_intensity": null, "raman_active": true, "kinetic_energy": "Ba 80%, O 17%"}, {"frequency_cm-1": 96, "symmetry": "B2 (∥ c)", "relative_intensity": 0, "raman_active": true, "kinetic_energy": "O 91%"}, {"frequency_cm-1": 99, "symmetry": "A2", "relative_intensity": null, "raman_active": false, "kinetic_energy": "O 79%"}, {"frequency_cm-1": 100, "symmetry": "E (⊥ c)", "relative_intensity": 2, "raman_active": true, "kinetic_energy": "Ba 71%, O 20%"}, {"frequency_cm-1": 102, "symmetry": "A1", "relative_intensity": null, "raman_active": true, "kinetic_energy": "Ba 93%"}, {"frequency_cm-1": 110, "symmetry": "E (⊥ c)", "relative_intensity": 2, "raman_active": true, "kinetic_energy": "Ba 65%, O 23%"}, {"frequency_cm-1": 117, "symmetry": "B2 (∥ c)", "relative_intensity": 6, "raman_active": true, "kinetic_energy": "Ba 60%, O 26%"}, {"frequency_cm-1": 120, "symmetry": "E (⊥ c)", "relative_intensity": 6, "raman_active": true, "kinetic_energy": "O 42%, Ba 37%"}, {"frequency_cm-1": 123, "symmetry": "E (⊥ c)", "relative_intensity": 0, "raman_active": true, "kinetic_energy": "O 55%, Ba 26%, Si 16%"}, {"frequency_cm-1": 134, "symmetry": "E (⊥ c)", "relative_intensity": 3, "raman_active": true, "kinetic_energy": "O 51%, Ca 21%, Si 20%"}, {"frequency_cm-1": 137, "symmetry": "A2", "relative_intensity": null, "raman_active": false, "kinetic_energy": "O 61%, Si 23%"}, {"frequency_cm-1": 138, "symmetry": "B1", "relative_intensity": null, "raman_active": true, "kinetic_energy": "O 81%"}, {"frequency_cm-1": 169, "symmetry": "A2", "relative_intensity": null, "raman_active": false, "kinetic_energy": "O 78%"}, {"frequency_cm-1": 184, "symmetry": "A1", "relative_intensity": null, "raman_active": true, "kinetic_energy": "O 68%, Si 22%"}, {"frequency_cm-1": 184, "symmetry": "B2 (∥ c)", "relative_intensity": 3, "raman_active": true, "kinetic_energy": "O 41%, Ca 40%, Si 17%"}, {"frequency_cm-1": 196, "symmetry": "B1", "relative_intensity": null, "raman_active": true, "kinetic_energy": "O 63%, Si 30%"}, {"frequency_cm-1": 200, "symmetry": "E (⊥ c)", "relative_intensity": 0, "raman_active": true, "kinetic_energy": "O 63%, Ca 22%"}, {"frequency_cm-1": 222, "symmetry": "A1", "relative_intensity": null, "raman_active": true, "kinetic_energy": "Ca 79%"}, {"frequency_cm-1": 225, "symmetry": "E (⊥ c)", "relative_intensity": 3, "raman_active": true, "kinetic_energy": "Ca 54%, O 35%"}, {"frequency_cm-1": 225, "symmetry": "B2 (∥ c)", "relative_intensity": 0, "raman_active": true, "kinetic_energy": "O 78%, Ca 18%"}, {"frequency_cm-1": 240, "symmetry": "E (⊥ c)", "relative_intensity": 7, "raman_active": true, "kinetic_energy": "O 61%, Ca 29%"}, {"frequency_cm-1": 243, "symmetry": "B2 (∥ c)", "relative_intensity": 0, "raman_active": true, "kinetic_energy": "O 93%"}, {"frequency_cm-1": 252, "symmetry": "A1", "relative_intensity": null, "raman_active": true, "kinetic_energy": "O 70%, Si 29%"}, {"frequency_cm-1": 253, "symmetry": "B1", "relative_intensity": null, "raman_active": true, "kinetic_energy": "O 73%, Si 27%"}, {"frequency_cm-1": 265, "symmetry": "B2 (∥ c)", "relative_intensity": 2, "raman_active": true, "kinetic_energy": "O 41%, Ca 30%, Si 27%"}, {"frequency_cm-1": 270, "symmetry": "E (⊥ c)", "relative_intensity": 0, "raman_active": true, "kinetic_energy": "O 75%, Si 15%"}, {"frequency_cm-1": 289, "symmetry": "E (⊥ c)", "relative_intensity": 5, "raman_active": true, "kinetic_energy": "O 72%, Ca 18%"}, {"frequency_cm-1": 305, "symmetry": "A1", "relative_intensity": null, "raman_active": true, "kinetic_energy": "O 75%, Si 23%"}, {"frequency_cm-1": 308, "symmetry": "B1", "relative_intensity": null, "raman_active": true, "kinetic_energy": "O 93%"}, {"frequency_cm-1": 309, "symmetry": "E (⊥ c)", "relative_intensity": 7, "raman_active": true, "kinetic_energy": "O 85%"}, {"frequency_cm-1": 320, "symmetry": "A2", "relative_intensity": null, "raman_active": false, "kinetic_energy": "O 84%"}, {"frequency_cm-1": 338, "symmetry": "E (⊥ c)", "relative_intensity": 5, "raman_active": true, "kinetic_energy": "O 88%"}, {"frequency_cm-1": 356, "symmetry": "E (⊥ c)", "relative_intensity": 0, "raman_active": true, "kinetic_energy": "O 90%"}, {"frequency_cm-1": 357, "symmetry": "A1", "relative_intensity": null, "raman_active": true, "kinetic_energy": "O 81%"}, {"frequency_cm-1": 369, "symmetry": "B2 (∥ c)", "relative_intensity": 2, "raman_active": true, "kinetic_energy": "O 94%"}, {"frequency_cm-1": 370, "symmetry": "A2", "relative_intensity": null, "raman_active": false, "kinetic_energy": "O 96%"}, {"frequency_cm-1": 386, "symmetry": "E (⊥ c)", "relative_intensity": 3, "raman_active": true, "kinetic_energy": "O 82%"}, {"frequency_cm-1": 399, "symmetry": "B2 (∥ c)", "relative_intensity": 0, "raman_active": true, "kinetic_energy": "O 76%, Si 18%"}, {"frequency_cm-1": 409, "symmetry": "E (⊥ c)", "relative_intensity": 3, "raman_active": true, "kinetic_energy": "O 78%"}, {"frequency_cm-1": 416, "symmetry": "A2", "relative_intensity": null, "raman_active": false, "kinetic_energy": "O 52%, Si 41%"}, {"frequency_cm-1": 420, "symmetry": "B1", "relative_intensity": null, "raman_active": true, "kinetic_energy": "O 70%, Si 26%"}, {"frequency_cm-1": 420, "symmetry": "A1", "relative_intensity": null, "raman_active": true, "kinetic_energy": "O 82%, Si 17%"}, {"frequency_cm-1": 423, "symmetry": "E (⊥ c)", "relative_intensity": 0, "raman_active": true, "kinetic_energy": "O 89%"}, {"frequency_cm-1": 424, "symmetry": "A2", "relative_intensity": null, "raman_active": false, "kinetic_energy": "O 60%, Si 37%"}, {"frequency_cm-1": 434, "symmetry": "B2 (∥ c)", "relative_intensity": 1, "raman_active": true, "kinetic_energy": "O 81%"}, {"frequency_cm-1": 439, "symmetry": "A1", "relative_intensity": null, "raman_active": true, "kinetic_energy": "O 75%, Si 22%"}, {"frequency_cm-1": 445, "symmetry": "E (⊥ c)", "relative_intensity": 0, "raman_active": true, "kinetic_energy": "O 77%"}, {"frequency_cm-1": 457, "symmetry": "B1", "relative_intensity": null, "raman_active": true, "kinetic_energy": "O 89%"}, {"frequency_cm-1": 466, "symmetry": "A1", "relative_intensity": null, "raman_active": true, "kinetic_energy": "O 95%"}, {"frequency_cm-1": 468, "symmetry": "A2", "relative_intensity": null, "raman_active": false, "kinetic_energy": "O 93%"}, {"frequency_cm-1": 468, "symmetry": "B2 (∥ c)", "relative_intensity": 19, "raman_active": true, "kinetic_energy": "O 83%"}, {"frequency_cm-1": 468, "symmetry": "E (⊥ c)", "relative_intensity": 45, "raman_active": true, "kinetic_energy": "O 69%, Si 27%"}, {"frequency_cm-1": 483, "symmetry": "E (⊥ c)", "relative_intensity": 0, "raman_active": true, "kinetic_energy": "O 79%, Si 17%"}, {"frequency_cm-1": 504, "symmetry": "A1", "relative_intensity": null, "raman_active": true, "kinetic_energy": "O 85%"}, {"frequency_cm-1": 515, "symmetry": "B1", "relative_intensity": null, "raman_active": true, "kinetic_energy": "O 68%, Si 19%"}, {"frequency_cm-1": 532, "symmetry": "E (⊥ c)", "relative_intensity": 25, "raman_active": true, "kinetic_energy": "O 66%, Si 29%"}, {"frequency_cm-1": 545, "symmetry": "A1", "relative_intensity": null, "raman_active": true, "kinetic_energy": "O 82%"}, {"frequency_cm-1": 549, "symmetry": "A2", "relative_intensity": null, "raman_active": false, "kinetic_energy": "Si 45%, O 44%"}, {"frequency_cm-1": 562, "symmetry": "E (⊥ c)", "relative_intensity": 6, "raman_active": true, "kinetic_energy": "O 75%, Si 19%"}, {"frequency_cm-1": 596, "symmetry": "B2 (∥ c)", "relative_intensity": 16, "raman_active": true, "kinetic_energy": "O 73%, Si 23%"}, {"frequency_cm-1": 634, "symmetry": "A1", "relative_intensity": null, "raman_active": true, "kinetic_energy": "O 52%, Si 47%"}, {"frequency_cm-1": 650, "symmetry": "E (⊥ c)", "relative_intensity": 1, "raman_active": true, "kinetic_energy": "Si 50%, O 43%"}, {"frequency_cm-1": 661, "symmetry": "A1", "relative_intensity": null, "raman_active": true, "kinetic_energy": "O 96%"}, {"frequency_cm-1": 670, "symmetry": "A2", "relative_intensity": null, "raman_active": false, "kinetic_energy": "O 63%, B 32%"}, {"frequency_cm-1": 675, "symmetry": "E (⊥ c)", "relative_intensity": 0, "raman_active": true, "kinetic_energy": "Si 54%, O 45%"}, {"frequency_cm-1": 734, "symmetry": "B1", "relative_intensity": null, "raman_active": true, "kinetic_energy": "O 62%, B 25%"}, {"frequency_cm-1": 762, "symmetry": "B1", "relative_intensity": null, "raman_active": true, "kinetic_energy": "Si 80%, O 19%"}, {"frequency_cm-1": 762, "symmetry": "E (⊥ c)", "relative_intensity": 20, "raman_active": true, "kinetic_energy": "O 60%, Si 22%, B 18%"}, {"frequency_cm-1": 775, "symmetry": "B2 (∥ c)", "relative_intensity": 6, "raman_active": true, "kinetic_energy": "Si 77%, O 19%"}, {"frequency_cm-1": 850, "symmetry": "A2", "relative_intensity": null, "raman_active": false, "kinetic_energy": "B 66%, Si 19%", "motion": "stretches B–O"}, {"frequency_cm-1": 898, "symmetry": "E (⊥ c)", "relative_intensity": 1, "raman_active": true, "kinetic_energy": "B 58%, O 26%, Si 16%"}, {"frequency_cm-1": 900, "symmetry": "A2", "relative_intensity": null, "raman_active": false, "kinetic_energy": "B 49%, O 47%", "motion": "stretches B–O"}, {"frequency_cm-1": 917, "symmetry": "B2 (∥ c)", "relative_intensity": 12, "raman_active": true, "kinetic_energy": "O 64%, B 28%"}, {"frequency_cm-1": 921, "symmetry": "E (⊥ c)", "relative_intensity": 100, "raman_active": true, "kinetic_energy": "O 48%, B 47%", "motion": "stretches B–O"}, {"frequency_cm-1": 927, "symmetry": "B1", "relative_intensity": null, "raman_active": true, "kinetic_energy": "O 56%, B 38%", "motion": "stretches B–O"}, {"frequency_cm-1": 943, "symmetry": "B2 (∥ c)", "relative_intensity": 68, "raman_active": true, "kinetic_energy": "O 59%, B 29%", "motion": "stretches B–O"}, {"frequency_cm-1": 944, "symmetry": "E (⊥ c)", "relative_intensity": 85, "raman_active": true, "kinetic_energy": "O 50%, B 36%", "motion": "stretches B–O"}, {"frequency_cm-1": 950, "symmetry": "A1", "relative_intensity": null, "raman_active": true, "kinetic_energy": "B 53%, O 30%, Si 17%"}, {"frequency_cm-1": 956, "symmetry": "B1", "relative_intensity": null, "raman_active": true, "kinetic_energy": "O 76%, Si 24%"}, {"frequency_cm-1": 959, "symmetry": "E (⊥ c)", "relative_intensity": 6, "raman_active": true, "kinetic_energy": "O 70%, Si 17%"}, {"frequency_cm-1": 981, "symmetry": "A2", "relative_intensity": null, "raman_active": false, "kinetic_energy": "O 61%, Si 37%"}, {"frequency_cm-1": 998, "symmetry": "E (⊥ c)", "relative_intensity": 11, "raman_active": true, "kinetic_energy": "O 53%, Si 42%"}, {"frequency_cm-1": 1013, "symmetry": "E (⊥ c)", "relative_intensity": 27, "raman_active": true, "kinetic_energy": "O 45%, Si 32%, B 23%"}, {"frequency_cm-1": 1015, "symmetry": "A2", "relative_intensity": null, "raman_active": false, "kinetic_energy": "O 74%, Si 20%"}, {"frequency_cm-1": 1020, "symmetry": "B2 (∥ c)", "relative_intensity": 31, "raman_active": true, "kinetic_energy": "O 49%, Si 40%"}, {"frequency_cm-1": 1022, "symmetry": "A1", "relative_intensity": null, "raman_active": true, "kinetic_energy": "O 76%, Si 21%"}, {"frequency_cm-1": 1037, "symmetry": "A2", "relative_intensity": null, "raman_active": false, "kinetic_energy": "O 68%, Si 24%"}, {"frequency_cm-1": 1052, "symmetry": "A1", "relative_intensity": null, "raman_active": true, "kinetic_energy": "O 56%, Si 40%"}, {"frequency_cm-1": 1057, "symmetry": "B2 (∥ c)", "relative_intensity": 15, "raman_active": true, "kinetic_energy": "B 61%, O 35%", "motion": "stretches B–O"}, {"frequency_cm-1": 1063, "symmetry": "B1", "relative_intensity": null, "raman_active": true, "kinetic_energy": "O 77%, Si 22%"}, {"frequency_cm-1": 1090, "symmetry": "E (⊥ c)", "relative_intensity": 60, "raman_active": true, "kinetic_energy": "O 78%, Si 17%"}, {"frequency_cm-1": 1095, "symmetry": "B1", "relative_intensity": null, "raman_active": true, "kinetic_energy": "O 75%, Si 16%"}, {"frequency_cm-1": 1100, "symmetry": "E (⊥ c)", "relative_intensity": 1, "raman_active": true, "kinetic_energy": "O 74%, Si 15%"}, {"frequency_cm-1": 1107, "symmetry": "E (⊥ c)", "relative_intensity": 4, "raman_active": true, "kinetic_energy": "O 60%, B 22%, Si 17%", "motion": "stretches B–O"}, {"frequency_cm-1": 1107, "symmetry": "A1", "relative_intensity": null, "raman_active": true, "kinetic_energy": "O 61%, B 26%", "motion": "stretches B–O"}, {"frequency_cm-1": 1130, "symmetry": "B2 (∥ c)", "relative_intensity": 25, "raman_active": true, "kinetic_energy": "O 57%, B 32%"}]}, "structure": {"cell": {"a": 10.947, "c": 10.296}, "sites": [["Ba", "8i", 0.2048, 0.2048, 0.4991], ["Ca", "4e", 0, 0, 0.2553], ["Si", "16j", 0.0146, 0.2987, 0.7636], ["B", "8f", 0.167, 0, 0], ["O", "8i", 0.0937, 0.0937, 0.0664], ["O", "16j", 0.0029, 0.1969, 0.3455], ["O", "16j", 0.0604, 0.2462, 0.9023], ["O", "16j", 0.1107, 0.3765, 0.2116]], "relaxed_in": "r²SCAN", "starting_structure": "a measured one from the Crystallography Open Database"}, "ground_state": {"method": "r²SCAN", "program": "dft", "energy_above_hull_meV_per_atom": 0, "magnetic_order": "none"}, "notes_on_the_results": {"notes": ["The second strongest line, at 944 cm⁻¹, is 85% as strong as the strongest, so a small error could make them change places.", "The Born charges, as means over directions and each element's atoms, are 2.64 for Ba, 2.31 for Ca, 3.20 for Si, 2.48 for B and −1.81 for O. A line's dipole needn't follow from the mean Born charges, since their principal values run from −3.06 to −1.08 for O."]}, "run_times": {"this_property": ["r²SCAN DFPT Γ-point phonons, permittivity and Born charges with their ground state (46 atoms, 3×3×3 k-mesh, further k-points of its own for the field's response): 2.9 min on 16 vCPUs (AMD EPYC)."]}}